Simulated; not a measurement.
{"film": "amorphous In–Ga–Zn oxide (In:Ga:Zn = 1:3:2)", "defect": "two H in an oxygen vacancy", "method": "Plane-wave PAW DFT in VASP 6.6.1, with the potentials In_d, Ga_d_GW, Zn, O and H, at 450 eV, in a periodic amorphous cell of about 72 metal atoms, made self-consistent at the one k-point (¼, ¼, ¼). Each run begins with a rough one in PBEsol, which in a charged cell gives a BRMIX warning, as it starts from neutral atoms. Every run is a single point at a structure that r²SCAN relaxed in our DFT code, in a cell that a learned potential had quenched. A defect's structure is a minimum from a search about one site. It needn't be the lowest there, nor its charge the stable one. The cell has one defect for about 100 O, and a uniform background cancels any charge. Its O are matched to the perfect film's by the least movement, which also names any vacant site, and a distance from the defect is from the nearest of that site and its H. r²SCAN and LAK are meta-GGAs, and HSE06 is a screened hybrid. A quadrupole coupling, as NMR sees it, is C_Q = eQV_zz/h, where V_zz is the largest principal value in size of the electric field gradient at the nucleus, with the atoms at rest and no spin. η is that tensor's asymmetry, from 0 to 1, and near 1 the sign of C_Q means little. Q is 2.85783 for ²H, −25.58 for ¹⁷O, 772 for ¹¹⁵In, 107 for ⁷¹Ga and 122 for ⁶⁷Zn, in mb (Pyykkö, Mol. Phys. 116, 1328, 2018), the last good to 8%. The cores are frozen, so their polarisation is left out. The atoms described are any H, any hydroxyl's O, the nearest metal to any H on metal and, where electrons are trapped, the nearby metal or pair of metals whose spheres gain most s electrons in r²SCAN. Beside an H, those must also match the metals that hold the electrons in our DFT code. If that leaves no O or no metal, the most changed one is added, which is that within 4 Å whose 1s level the defect moves most, up or down. In, Ga and Zn count as bonded to O within 2.65, 2.35 and 2.5 Å, and to H within 2.45, 2.2 and 2.25, and H to O within 1.3.", "film's_making": "The film is modelled by 8 cubic, periodic and stoichiometric cells of 168 atoms, with no surface and no hydrogen of their own. A learned potential cooled each from a melt, at 10 K/ps from 1,900 to 700 K, at no pressure. r²SCAN relaxed the cells to zero pressure, though a cube keeps a shear stress of about 1 GPa, and aged them: it put a vacancy (neutral, and +2) or a proton at each O, or a hydride beside each metal atom, relaxed, undid that and relaxed again, and kept any form that was over 0.04 eV lower with no O–O or metal–metal bond. A wider search can still find lower ones. A sputtered or ALD film isn't made so, and its structure may differ.", "known_errors": "Against PySCF's r²SCAN with all electrons in 11 small molecules, the gradients at In, Ga and Zn were on average 10 to 12% too small with the usual potentials, and 2 to 4% with semicore ones, which free the next s and p shells. With either they were about 4% too small at O, and 3% too large at H. In four cells of amorphous InGaZnO₄, semicore potentials raised In's by 10%, Ga's by 9% and Zn's by 4%. No value here is corrected for that. In five defects' cells with the usual potentials, a cutoff of 600 eV or four k-points moved an element's in r²SCAN by under 1% on average. No larger cell was tried, and no second code has repeated a film.", "lab_check": "Against seven measured couplings of Zn, Ga and O in crystalline oxides and hydroxides, r²SCAN's median miss was 20%, which misses our bar of 15%, LAK's 20% and HSE06's 18%. r²SCAN's were 20 to 26% too small at three Ga, 43% at the one Zn, and up to 17% too large at three O. With semicore potentials, which we tried afterwards, its median miss was 18%. We found none at In or H, or in a film.", "series": "Quadrupole couplings: pairs of H in oxygen vacancies in amorphous In–Ga–Zn oxide (In:Ga:Zn = 1:3:2)", "cell": {"name": "cell 8, site 108", "atoms_with_no_defect": "In12 Ga36 Zn24 O96", "side_Å": 12.84, "film's_density_g/cm³": 5.48}, "charge": "0", "hydrogen_is": "two H on metals", "metals_about_the_vacant_site_in_the_perfect_film": "GaZn3", "atoms_within_4_Å_of_the_defect_or_described_below,_by_their_numbers_in_this_cell,_xyz_in_Å": "the vacant site: 2.10 1.44 -0.15; H 167: 0.00 0.00 0.00; H 168: 2.28 1.36 -0.40; Zn 60: -0.70 1.34 0.57; Zn 71: 1.59 2.84 -0.97; Zn 59: 2.05 0.04 -1.53; Ga 13: -0.93 -0.81 -1.30; Ga 28: 3.98 1.28 1.16; O 160: 0.37 -0.10 -2.35; O 100: -1.94 -1.36 0.35; O 151: 0.03 0.61 2.43; Zn 57: -0.83 -1.34 2.10; O 155: 4.64 0.05 -0.28; O 99: 1.68 2.51 -2.88; O 121: 3.14 -0.34 1.76; O 104: 2.90 2.03 2.54; O 149: -0.34 2.99 -0.45; O 72: 2.21 -1.77 -0.69; O 131: 4.78 2.81 0.33; O 105: -2.50 0.09 -1.77; O 117: 2.36 4.50 -0.25; Ga 19: 1.93 0.43 2.91; O 106: -2.69 1.64 0.72; O 154: 3.35 -0.30 -3.00; Ga 34: 3.62 -1.54 0.45; Ga 29: -3.35 -0.02 -0.07; O 90: -1.10 -2.50 -2.15; O 77: 0.85 -2.18 2.73; Ga 17: 4.17 4.47 -0.40; In 3: 3.07 1.47 -4.13; Zn 63: 5.12 -0.51 -2.17; Zn 65: 0.14 1.18 -3.74; Zn 61: 5.99 2.53 -1.34; O 125: 0.08 3.46 2.64", "nuclei": [{"nucleus": "²H of atom 167", "is": "an H on metal", "neighbours_(and_how_many_O_each_metal_has)": "Zn at 1.61 Å (3 O), Ga at 1.79 Å (4 O); nearest O at 2.38 and 2.39 Å", "C_Q_MHz": {"r²SCAN": 0.056, "LAK": 0.058, "HSE06": 0.058}, "η": {"r²SCAN": 0.49, "LAK": 0.48, "HSE06": 0.51}}, {"nucleus": "²H of atom 168", "is": "an H on metal", "neighbours_(and_how_many_O_each_metal_has)": "Zn at 1.72 Å (3 O), Zn at 1.75 Å (3 O); nearest O at 2.71 and 2.80 Å", "C_Q_MHz": {"r²SCAN": -0.038, "LAK": -0.04, "HSE06": -0.04}, "η": {"r²SCAN": 0.88, "LAK": 0.85, "HSE06": 0.87}}, {"nucleus": "¹⁷O of atom 160", "is": "the most changed O within 4 Å", "neighbours_(and_how_many_O_each_metal_has)": "Ga at 1.82 Å (4 O), Zn at 1.87 Å (3 O), Zn at 1.90 Å (4 O)", "from_the_defect_Å": 2.38, "in_the_perfect_film": "Ga at 1.81 Å (4 O), Zn at 1.99 Å (4 O), Zn at 2.14 Å (4 O), Zn at 2.17 Å (4 O)", "moved_from_there_Å": 0.95, "in_the_perfect_film_in_r²SCAN": {"C_Q_MHz": 3.67, "η": 0.76}, "C_Q_MHz": {"r²SCAN": 5.24, "LAK": 4.89, "HSE06": 5.4}, "η": {"r²SCAN": 0.52, "LAK": 0.54, "HSE06": 0.52}}, {"nucleus": "⁶⁷Zn of atom 60", "is": "the nearest metal to an H on metal", "neighbours": "O at 1.97, 2.02 and 2.12 Å; H at 1.61 Å; nearest metal Ga at 2.86 Å", "from_the_defect_Å": 1.61, "in_the_perfect_film": "O at 1.99, 2.00, 2.04 and 2.14 Å; nearest metal Zn at 2.76 Å", "moved_from_there_Å": 0.91, "in_the_perfect_film_in_r²SCAN": {"C_Q_MHz": 14.5, "η": 0.72}, "C_Q_MHz": {"r²SCAN": -21.8, "LAK": -22.2, "HSE06": -22.6}, "η": {"r²SCAN": 0.96, "LAK": 0.97, "HSE06": 0.93}}, {"nucleus": "⁶⁷Zn of atom 71", "is": "the nearest metal to an H on metal", "neighbours": "O at 1.95, 1.97 and 2.01 Å; H at 1.72 Å; nearest metal Zn at 2.89 Å", "from_the_defect_Å": 1.7, "in_the_perfect_film": "O at 1.92, 1.94, 1.99 and 2.06 Å; nearest metal Zn at 2.76 Å", "moved_from_there_Å": 0.33, "in_the_perfect_film_in_r²SCAN": {"C_Q_MHz": -18.1, "η": 0.76}, "C_Q_MHz": {"r²SCAN": -12.4, "LAK": -12.5, "HSE06": -12.7}, "η": {"r²SCAN": 0.12, "LAK": 0.11, "HSE06": 0.12}}], "other_atoms_within_4_Å": {"columns": "the atom (and its neighbours), its distance from the defect in Å, C_Q in MHz in the perfect film in r²SCAN, the same here in r²SCAN, LAK and HSE06, and η here in r²SCAN", "rows": ["Zn 59 (3 O and 1 H, was 4 O) 1.75 -16.6 -13.9 -13.8 -14.3 0.72", "Ga 13 (4 O and 1 H, was 4 O) 1.79 -16.2 -20.4 -20.5 -21.6 0.38", "Ga 28 (5 O) 2.30 11.0 30.2 30.7 31.2 0.29", "O 100 (Ga2Zn2, was GaZn2) 2.39 4.92 -1.40 -1.41 -1.43 0.33", "O 151 (Ga2Zn2) 2.50 2.49 2.97 2.77 3.14 0.71", "Zn 57 (4 O) 2.63 24.6 23.5 23.9 23.9 0.54", "O 155 (InGa2Zn) 2.70 2.29 2.72 2.61 2.76 0.49", "O 99 (InZn3) 2.80 -2.66 -3.08 -2.87 -3.25 0.72", "O 121 (Ga3) 2.81 -3.53 -3.65 -3.39 -3.82 0.97", "O 104 (Ga2Zn) 2.87 3.57 4.00 3.76 4.14 0.81", "O 149 (GaZn3) 2.91 -2.87 2.79 -2.67 2.90 0.97", "O 72 (Ga2Zn) 2.91 -4.24 -4.28 -4.07 -4.45 0.96", "O 131 (Ga3Zn) 2.98 2.85 2.67 2.53 2.78 0.93", "O 105 (InGa2) 3.06 3.68 3.92 3.68 4.15 0.38", "O 117 (Ga2Zn) 3.07 5.98 6.40 6.02 6.59 0.28", "Ga 19 (4 O) 3.22 -22.3 -19.4 -19.3 -20.1 0.44", "O 106 (Ga2Zn2, was Ga2Zn) 3.23 3.40 3.67 3.55 3.76 0.73", "O 154 (InGaZn2) 3.27 2.61 3.14 3.04 3.18 0.54", "Ga 34 (5 O) 3.31 6.5 -6.7 -6.8 -7.2 0.80", "Ga 29 (5 O, was 4 O) 3.35 18.4 21.3 21.5 21.9 0.61", "O 90 (Ga3) 3.48 5.53 5.70 5.39 5.90 0.14", "O 77 (InGaZn) 3.60 4.75 5.54 5.32 5.70 0.24", "Ga 17 (4 O) 3.63 -17.7 -20.4 -20.3 -21.3 0.99", "In 3 (5 O, was 6 O) 3.82 259 222 220 233 0.76", "Zn 63 (4 O) 3.83 -12.7 -15.2 -15.5 -15.9 0.47", "Zn 65 (4 O) 3.92 -25.0 31.8 32.2 32.4 0.26", "Zn 61 (4 O, was 5 O) 4.00 28.1 25.5 25.8 26.1 0.76", "O 125 (Ga2Zn) 4.00 5.99 5.89 5.45 6.09 0.44"]}, "run_times": ["r²SCAN ground state, with core levels and field gradients, in VASP, 2 runs (168 to 169 atoms): 695 to 898 s each on 16 vCPUs (AMD EPYC, Intel Xeon).", "LAK ground state, with core levels and field gradients, in VASP (169 atoms): 776 s on 16 vCPUs (AMD EPYC).", "HSE06 ground state, with core levels and field gradients, in VASP (169 atoms): 3,390 s on 16 vCPUs (AMD EPYC)."]}